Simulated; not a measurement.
{"series": "Ions by the loss of Me from MMe(OtBu), in the gas", "what_changes": "the central atom, M", "about": "These values are gathered from the members' own records, and the series may have further members that aren't given here. A pair of members is compared in the methods that have both. The methods disagree on it if two put it in opposite orders, each by more than any stated margin, and it's otherwise too close to tell if one is within that margin. Signs are counted likewise. A percentage is null where the mean size is within the margin. Agreement between methods doesn't show that they're right.", "quantities": [{"quantity": "the threshold at 0 K of dissociative attachment, with the electron on what is lost, in eV", "methods_and_checks": ["A threshold is the least energy that an electron has to bring for the parts at rest, with no barrier or resonance calculated, and a negative one means that the step gives out energy. Single points in PySCF, in a triple-zeta basis with diffuse functions (quadruple zeta for CCSD(T)), on ωB97X-D3(BJ) structures, with a shared spin–orbit shift and, unless the value is vertical, zero-point energy. A member may never have been made. Each ion has the lowest form that any start reached. Other isomers weren't searched for, and may lie lower. Thresholds of attachment aren't checked against measurements."], "members": [{"member": "e⁻ + ZnMe(OtBu) → Zn(OtBu) + CH3⁻", "ωB97M-V": 3.21, "PBE0-D3(BJ)": 3.2, "r²SCAN-D4": 3.13, "B2GP-PLYP-D3(BJ)": 3.2}, {"member": "e⁻ + BMe(OtBu) → B(OtBu) + CH3⁻", "ωB97M-V": 2.17, "PBE0-D3(BJ)": 2.63, "r²SCAN-D4": 2.63, "B2GP-PLYP-D3(BJ)": 2.38, "CCSD(T)": 2.17}, {"member": "e⁻ + AlMe(OtBu) → Al(OtBu) + CH3⁻", "ωB97M-V": 1.18, "PBE0-D3(BJ)": 1.53, "r²SCAN-D4": 1.61, "B2GP-PLYP-D3(BJ)": 1.38, "CCSD(T)": 1.27}, {"member": "e⁻ + GaMe(OtBu) → Ga(OtBu) + CH3⁻", "ωB97M-V": 0.81, "PBE0-D3(BJ)": 1.02, "r²SCAN-D4": 1.05, "B2GP-PLYP-D3(BJ)": 0.91, "CCSD(T)": 0.81}, {"member": "e⁻ + InMe(OtBu) → In(OtBu) + CH3⁻", "ωB97M-V": 0.63, "PBE0-D3(BJ)": 0.76, "r²SCAN-D4": 0.79, "B2GP-PLYP-D3(BJ)": 0.6, "CCSD(T)": 0.55}, {"member": "e⁻ + SeMe(OtBu) → Se(OtBu) + CH3⁻", "ωB97M-V": 2.44, "PBE0-D3(BJ)": 2.55, "r²SCAN-D4": 2.43, "B2GP-PLYP-D3(BJ)": 2.47, "CCSD(T)": 2.46}, {"member": "e⁻ + TeMe(OtBu) → Te(OtBu) + CH3⁻", "ωB97M-V": 2.17, "PBE0-D3(BJ)": 2.29, "r²SCAN-D4": 2.16, "B2GP-PLYP-D3(BJ)": 2.21, "CCSD(T)": 2.17}], "agreement": {"margin": 0.05, "all methods": {"on_each_member's_sign": {"agree": 7, "disagree": 0}, "on_each_pair's_order": {"agree": 19, "disagree": 1, "too_close_to_tell": 1}}, "PBE0-D3(BJ) against ωB97M-V": {"on_each_member's_sign": {"agree": 7, "disagree": 0}, "on_each_pair's_order": {"agree": 19, "disagree": 1, "too_close_to_tell": 1}, "mean_difference": 0.196, "mean_absolute_difference_as_percent_of_the_mean_size": 11.0, "mean_absolute_difference_in_changes_between_members_as_percent_of_their_mean_size": 16.5}, "r²SCAN-D4 against ωB97M-V": {"on_each_member's_sign": {"agree": 7, "disagree": 0}, "on_each_pair's_order": {"agree": 19, "disagree": 1, "too_close_to_tell": 1}, "mean_difference": 0.17, "mean_absolute_difference_as_percent_of_the_mean_size": 11.0, "mean_absolute_difference_in_changes_between_members_as_percent_of_their_mean_size": 22.9}, "B2GP-PLYP-D3(BJ) against ωB97M-V": {"on_each_member's_sign": {"agree": 7, "disagree": 0}, "on_each_pair's_order": {"agree": 20, "disagree": 0, "too_close_to_tell": 1}, "mean_difference": 0.0771, "mean_absolute_difference_as_percent_of_the_mean_size": 4.9, "mean_absolute_difference_in_changes_between_members_as_percent_of_their_mean_size": 10.1}, "CCSD(T) against ωB97M-V": {"on_each_member's_sign": {"agree": 6, "disagree": 0}, "on_each_pair's_order": {"agree": 14, "disagree": 0, "too_close_to_tell": 1}, "mean_difference": 0.005, "mean_absolute_difference_as_percent_of_the_mean_size": 2.0, "mean_absolute_difference_in_changes_between_members_as_percent_of_their_mean_size": 6.4}}}, {"quantity": "the threshold at 0 K of dissociative ionisation, in eV", "methods_and_checks": ["A threshold is the least energy that an electron has to bring for the parts at rest, with no barrier or resonance calculated, and a negative one means that the step gives out energy. Single points in PySCF, in a triple-zeta basis with diffuse functions (quadruple zeta for CCSD(T)), on ωB97X-D3(BJ) structures, with a shared spin–orbit shift and, unless the value is vertical, zero-point energy. A member may never have been made. Each ion has the lowest form that any start reached. Other isomers weren't searched for, and may lie lower. The check that follows covers only the members that are marked as within it. On 16 measured thresholds of dissociative ionisation (of halomethanes, three hydrides and three carbonyls), ωB97M-V is off by a mean of 0.25 eV (2.1%), which passes the limit of 3% that was set beforehand, as do its trends."], "members": [{"member": "e⁻ + ZnMe(OtBu) → Zn(OtBu)⁺ + CH3 + 2 e⁻", "note": "In ωB97M-V the form found of Zn(OtBu)⁺ lies 0.97 eV above Zn and OtBu⁺ (rearranged), so it's at best metastable, and a loose complex of those would be lower.", "ωB97M-V": 11.27, "PBE0-D3(BJ)": 11.1, "r²SCAN-D4": 11.02, "B2GP-PLYP-D3(BJ)": 11.14}, {"member": "e⁻ + BMe(OtBu) → B(OtBu)⁺ (as loosely held pieces) + CH3 + 2 e⁻", "note": "B(OtBu)⁺ has 1 stretched or broken C–O bond (2.33 Å). Without the long bond, its pieces are BO (Hirshfeld charge +0.15) and C4H9 (Hirshfeld charge +0.85). So this value isn't comparable with an intact ion's.", "ωB97M-V": 10.48, "PBE0-D3(BJ)": 10.59, "r²SCAN-D4": 10.29, "B2GP-PLYP-D3(BJ)": 10.35, "CCSD(T)": 10.53}, {"member": "e⁻ + AlMe(OtBu) → Al(OtBu)⁺ + CH3 + 2 e⁻", "ωB97M-V": 9.84, "PBE0-D3(BJ)": 9.87, "r²SCAN-D4": 9.72, "B2GP-PLYP-D3(BJ)": 9.72, "CCSD(T)": 9.85}, {"member": "e⁻ + GaMe(OtBu) → Ga(OtBu)⁺ + CH3 + 2 e⁻", "ωB97M-V": 9.64, "PBE0-D3(BJ)": 9.51, "r²SCAN-D4": 9.44, "B2GP-PLYP-D3(BJ)": 9.64, "CCSD(T)": 9.75}, {"member": "e⁻ + InMe(OtBu) → In(OtBu)⁺ + CH3 + 2 e⁻", "ωB97M-V": 8.83, "PBE0-D3(BJ)": 8.69, "r²SCAN-D4": 8.7, "B2GP-PLYP-D3(BJ)": 8.78, "CCSD(T)": 8.89}, {"member": "e⁻ + SeMe(OtBu) → Se(OtBu)⁺ + CH3 + 2 e⁻", "ωB97M-V": 10.71, "PBE0-D3(BJ)": 10.63, "r²SCAN-D4": 10.37, "B2GP-PLYP-D3(BJ)": 10.53, "CCSD(T)": 10.76}, {"member": "e⁻ + TeMe(OtBu) → Te(OtBu)⁺ + CH3 + 2 e⁻", "ωB97M-V": 10.18, "PBE0-D3(BJ)": 10.09, "r²SCAN-D4": 9.83, "B2GP-PLYP-D3(BJ)": 10.0, "CCSD(T)": 10.16}], "agreement": {"margin": 0.05, "all methods": {"on_each_member's_sign": {"agree": 7, "disagree": 0}, "on_each_pair's_order": {"agree": 20, "disagree": 0, "too_close_to_tell": 1}}, "PBE0-D3(BJ) against ωB97M-V": {"on_each_member's_sign": {"agree": 7, "disagree": 0}, "on_each_pair's_order": {"agree": 20, "disagree": 0, "too_close_to_tell": 1}, "mean_difference": -0.0671, "mean_absolute_difference_as_percent_of_the_mean_size": 1.1, "mean_absolute_difference_in_changes_between_members_as_percent_of_their_mean_size": 12.2}, "r²SCAN-D4 against ωB97M-V": {"on_each_member's_sign": {"agree": 7, "disagree": 0}, "on_each_pair's_order": {"agree": 21, "disagree": 0}, "mean_difference": -0.226, "mean_absolute_difference_as_percent_of_the_mean_size": 2.2, "mean_absolute_difference_in_changes_between_members_as_percent_of_their_mean_size": 11.6}, "B2GP-PLYP-D3(BJ) against ωB97M-V": {"on_each_member's_sign": {"agree": 7, "disagree": 0}, "on_each_pair's_order": {"agree": 21, "disagree": 0}, "mean_difference": -0.113, "mean_absolute_difference_as_percent_of_the_mean_size": 1.1, "mean_absolute_difference_in_changes_between_members_as_percent_of_their_mean_size": 8.0}, "CCSD(T) against ωB97M-V": {"on_each_member's_sign": {"agree": 6, "disagree": 0}, "on_each_pair's_order": {"agree": 15, "disagree": 0}, "mean_difference": 0.0433, "mean_absolute_difference_as_percent_of_the_mean_size": 0.5, "mean_absolute_difference_in_changes_between_members_as_percent_of_their_mean_size": 6.5}}}, {"quantity": "the threshold at 0 K of dissociative attachment, with the electron on what remains, in eV", "methods_and_checks": ["A threshold is the least energy that an electron has to bring for the parts at rest, with no barrier or resonance calculated, and a negative one means that the step gives out energy. Single points in PySCF, in a triple-zeta basis with diffuse functions (quadruple zeta for CCSD(T)), on ωB97X-D3(BJ) structures, with a shared spin–orbit shift and, unless the value is vertical, zero-point energy. A member may never have been made. Each ion has the lowest form that any start reached. Other isomers weren't searched for, and may lie lower. Thresholds of attachment aren't checked against measurements."], "members": [{"member": "e⁻ + ZnMe(OtBu) → Zn(OtBu)⁻ + CH3", "ωB97M-V": 1.55, "PBE0-D3(BJ)": 1.51, "r²SCAN-D4": 1.39, "B2GP-PLYP-D3(BJ)": 1.52}, {"member": "e⁻ + InMe(OtBu) → In(OtBu)⁻ + CH3", "ωB97M-V": 0.55, "PBE0-D3(BJ)": 0.45, "r²SCAN-D4": 0.34, "B2GP-PLYP-D3(BJ)": 0.44, "CCSD(T)": 0.45}, {"member": "e⁻ + SeMe(OtBu) → Se(OtBu)⁻ + CH3", "ωB97M-V": 0.72, "PBE0-D3(BJ)": 0.77, "r²SCAN-D4": 0.6, "B2GP-PLYP-D3(BJ)": 0.69, "CCSD(T)": 0.68}, {"member": "e⁻ + TeMe(OtBu) → Te(OtBu)⁻ + CH3", "ωB97M-V": 0.4, "PBE0-D3(BJ)": 0.43, "r²SCAN-D4": 0.27, "B2GP-PLYP-D3(BJ)": 0.39, "CCSD(T)": 0.36}], "agreement": {"margin": 0.05, "all methods": {"on_each_member's_sign": {"agree": 4, "disagree": 0}, "on_each_pair's_order": {"agree": 5, "disagree": 0, "too_close_to_tell": 1}}, "PBE0-D3(BJ) against ωB97M-V": {"on_each_member's_sign": {"agree": 4, "disagree": 0}, "on_each_pair's_order": {"agree": 5, "disagree": 0, "too_close_to_tell": 1}, "mean_difference": -0.015, "mean_absolute_difference_as_percent_of_the_mean_size": 6.8, "mean_absolute_difference_in_changes_between_members_as_percent_of_their_mean_size": 14.4}, "r²SCAN-D4 against ωB97M-V": {"on_each_member's_sign": {"agree": 4, "disagree": 0}, "on_each_pair's_order": {"agree": 6, "disagree": 0}, "mean_difference": -0.155, "mean_absolute_difference_as_percent_of_the_mean_size": 19.3, "mean_absolute_difference_in_changes_between_members_as_percent_of_their_mean_size": 8.3}, "B2GP-PLYP-D3(BJ) against ωB97M-V": {"on_each_member's_sign": {"agree": 4, "disagree": 0}, "on_each_pair's_order": {"agree": 5, "disagree": 0, "too_close_to_tell": 1}, "mean_difference": -0.045, "mean_absolute_difference_as_percent_of_the_mean_size": 5.6, "mean_absolute_difference_in_changes_between_members_as_percent_of_their_mean_size": 8.3}, "CCSD(T) against ωB97M-V": {"on_each_member's_sign": {"agree": 3, "disagree": 0}, "on_each_pair's_order": {"agree": 3, "disagree": 0}, "mean_difference": -0.06, "mean_absolute_difference_as_percent_of_the_mean_size": 10.8, "mean_absolute_difference_in_changes_between_members_as_percent_of_their_mean_size": 18.8}}}]}